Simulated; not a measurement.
{"property": "XPS core-level shifts at a defect", "host": "wurtzite BeO", "formula": "BeO", "space_group": "P6_3mc", "defect": "F on a site of O next to an interstitial H", "symbol": "F_O–H_i(-2)", "charge": -2, "series": ["Core-level shifts of F in wurtzite BeO", "Core-level shifts of the host's atoms around a guest on a site of O next to an interstitial H in wurtzite BeO"], "method": "Every value is calculated by DFT, and not measured, in the plane-wave PAW program VASP 6.6.1. The cell has 224 sites, on a lattice from r²SCAN in our DFT code, with one mean-value k-point, a cutoff of 410 eV and the PAW files Be_GW, F, H and O. The start is the lowest state of this charge in an earlier search of many sites, shapes and spins, in r²SCAN and HSE06. Its relaxation is in the meta-GGA r²SCAN, as a closed shell. That state's bonds, charges and core levels are used to choose at most three atoms, within 5.5 Å of the defect. On that structure, r²SCAN, the screened hybrid HSE06 and the GGA PBEsol give each one's binding energy as the difference of two total energies (ΔSCF), without and with a whole core hole. Its electron leaves the cell, the valence electrons relax, and the atoms and the other core electrons are held. The hole has no spin, and there is no spin–orbit coupling. Such an energy holds a constant of the PAW file, so only its shift is given, from a reference in the same supercell. Our own code aligns each cell with the perfect one by its far atoms' core levels, and takes out the potential of a charged defect's images, as Kumagai and Oba's point charges (Phys. Rev. B 89, 195205) in the crystal's calculated static permittivity. Bader charges are from critic2, with the smooth valence density summed in the whole density's basins, so they can differ from all-electron ones. The warm-ups start from neutral atoms' density, which in a charged cell draws a harmless warning from VASP's mixer (BRMIX).", "definitions": "A positive shift is to a higher binding energy. It's that between two peaks of one sample, with one Fermi level, in the limit of few defects. A defect that moves the Fermi level also moves all the peaks together, which isn't counted. A charged defect's own potential is counted, with no screening by free carriers or by a nearby defect of the other sign. The initial-state part is from the Kohn–Sham core level in the ground state, and the screening part is the rest, which is negative where the electrons screen the hole better than at the reference. The final state is the one that an SCF with a closed shell reached, and there are no satellites, widths or intensities. Few atoms lie beside a dilute defect, so a shift doesn't show that its peak could be seen. A small v is a vacancy.", "lab_check": "This method missed its lab check, whose mark was a mean miss of 25%. On 36 shifts of a host's atom with one or two known bonds changed, r²SCAN's mean miss was 0.63 eV, or 56% of the measured shifts' mean size (59% in HSE06 and 52% in PBEsol). Of the 34 that were measured at 0.3 eV or more, it gave 33 the right sign and 1 almost no shift, but it gave the smaller shift of Si–H in silicon the wrong sign. All are lines of O, C, Si, Ge or As, so no metal's line was checked, and none was measured at a lone defect in a bulk crystal. They are of the same bond at a surface, at an interface or in a film, where its strain, screening and charge differ. Our shift was too large in 13 of the 14 where our defect was charged (mostly O–H), and too small in 15 of the 22 where it was neutral. On 6 shifts between two forms of a guest, mostly in heavily doped or implanted samples, r²SCAN's mean miss was 2.55 eV (89%), with every sign right. Most of that miss is from two shifts in SiO₂ between forms of opposite charge, which it made about 2.5 times too large.", "known_error": "In our tests in r²SCAN, a cell about twice as large moved 35 shifts at 16 charged defects by a mean 0.02 eV (1.5% of their mean size) and at most 0.08, and 12 shifts at 6 neutral ones by a mean 0.04 eV (6%) and at most 0.15, at a deep defect in silicon. A cutoff of 600 eV with harder PAW files for the light elements moved 20 shifts by a mean 0.01 eV (0.7%). Like atoms' core levels in the perfect cells differ by up to 0.04 eV, and mostly by under 0.01, so a shift of under 0.1 eV means little. Searching 61 defects again, with three times the random moves, found a lower state at 7 of their 183 stable charges (4%).", "notes": ["H has no core level.", "For Be 1s, r²SCAN's initial-state shifts are rough, and so are its screening parts. The whole shifts aren't affected."], "lines": [{"line": "F 1s", "atom": "F1", "which": "the defect's own F", "neighbours_in_r²SCAN": "3 Be at 1.46 to 1.75 Å", "against": "the line of F_O(+1) in the same crystal", "shift_eV": {"r²SCAN": -3.99, "HSE06": -3.98, "PBEsol": -3.85}, "agreement_between_methods": "The three methods agree on the sign. They span 0.14 eV, or 4% of their mean size.", "parts_in_r²SCAN_eV": {"initial_state": -4.12, "screening": 0.13}, "alignment_and_images_included_in_r²SCAN_eV": -1.45, "reference_sites_in_r²SCAN": [{"neighbours": "4 Be at 1.80 to 1.89 Å", "Bader_charge_e": -0.95}]}, {"line": "Be 1s", "atom": "Be3", "which": "the Be whose bonds the defect changes most, or one of several such, which is on or near a site of its own, 1.4 Å from the nearest part of the defect", "neighbours_in_r²SCAN": "1 H at 1.40 Å, 3 O at 1.71 to 1.93 Å, 1 F at 1.75 Å and 2 Be at 2.07 to 2.20 Å", "against": "the line of Be in the perfect crystal", "shift_eV": {"r²SCAN": -2.06, "HSE06": -1.96, "PBEsol": -2.01}, "agreement_between_methods": "The three methods agree on the sign. They span 0.10 eV, or 5% of their mean size.", "alignment_and_images_included_in_r²SCAN_eV": -0.95, "reference_sites_in_r²SCAN": [{"neighbours": "4 O at 1.64 to 1.65 Å", "Bader_charge_e": 1.72}]}, {"line": "O 1s", "atom": "O19", "which": "the O whose bonds the defect changes most, or one of several such, which is on or near a site of its own, 3.7 Å from the nearest part of the defect", "neighbours_in_r²SCAN": "3 Be at 1.57 to 1.58 Å", "against": "the line of O in the perfect crystal", "shift_eV": {"r²SCAN": -2.09, "HSE06": -2.12, "PBEsol": -2.06}, "agreement_between_methods": "The three methods agree on the sign. They span 0.06 eV, or 3% of their mean size.", "parts_in_r²SCAN_eV": {"initial_state": -2.04, "screening": -0.05}, "alignment_and_images_included_in_r²SCAN_eV": -0.86, "reference_sites_in_r²SCAN": [{"neighbours": "4 Be at 1.64 to 1.65 Å", "Bader_charge_e": -1.72}]}], "structure_in_r²SCAN": {"shape": "One F lies 0.79 Å from a 4-fold site of O, with 3 Be at 1.46 to 1.75 Å. One H lies between the sites, with 3 Be at 1.40 to 1.49 Å. Those two atoms are 2.03 Å apart. Of the host's other atoms, these have drawn together: Be–Be from 2.69 to 2.20 Å, Be–Be from 2.68 to 2.07 Å, Be–Be from 2.68 to 2.08 Å and Be–Be from 2.68 to 2.09 Å. Of the host's other atoms, these have drawn apart: Be–O from 1.65 to 2.27 Å.", "largest_force_eV_per_Å": 0.03, "triplet_above_the_closed_shell_at_this_structure_and_k_point_eV": 2.85, "nearest_and_most_shifted_atoms": {"columns": "atom, x, y and z (Å from the defect's middle), and initial-state shift (eV; Be 1s, F 1s and O 1s) from its own site in the perfect crystal, or for one of the defect's own atoms from its reference", "rows": ["F1 -0.004 -0.517 -0.872 -4.12", "H2 0.004 0.517 0.872 –", "Be4 -1.107 -0.233 0.457 -1.08", "Be5 -0.003 -0.863 -2.292 -0.98", "Be6 0.002 1.915 0.371 -1.27", "Be7 -0.001 -1.029 2.042 -1.77", "O8 1.442 -0.165 2.135 -1.77", "O9 -1.446 -0.164 2.129 -1.75", "O10 -0.002 2.190 2.055 -1.29", "O11 -1.433 1.470 -0.299 -1.95", "O12 1.429 1.481 -0.306 -2.02", "O13 -1.432 -0.121 -2.567 -1.23", "O14 1.426 -0.119 -2.567 -1.23", "Be15 1.345 1.371 2.556 -1.21", "Be16 -1.347 1.371 2.557 -1.20", "Be17 0.003 -2.471 0.542 -1.88", "O18 -0.004 -2.688 2.160 -1.54", "O19 -0.002 -0.957 4.309 -2.04"]}, "references": {"F_O(+1)": "One F lies on a 4-fold site of O, with 4 Be at 1.80 to 1.89 Å."}, "primitive_cell_Å": ["2.6907 0.0000 0.0000", "-1.3454 2.3303 0.0000", "0.0000 0.0000 4.3706"], "supercell_matrix": [[-3, -5, 1], [-5, -3, -1], [4, 1, -2]], "nearest_image_Å": 12.5}, "run_times": ["r²SCAN relaxation in VASP, with core levels and a triplet's single point, 2 runs (224 to 225 atoms): 546 to 678 s each on 16 vCPUs (AMD EPYC).", "r²SCAN relaxation of the perfect cell in VASP, with core levels (224 atoms): 248 s on 16 vCPUs (AMD EPYC).", "r²SCAN single point in VASP, and its Bader charges in critic2, 3 runs (224 to 225 atoms): 207 to 473 s each on 16 vCPUs (AMD EPYC, Intel Xeon).", "r²SCAN single points without a core hole and with each, in VASP, from a semilocal warm-up, 4 runs (224 to 225 atoms): 400 to 588 s each on 16 vCPUs (AMD EPYC, Intel Xeon).", "HSE06 single point without a core hole, in VASP, from a semilocal warm-up, 3 runs (224 to 225 atoms): 876 to 971 s each on 16 vCPUs (AMD EPYC, Intel Xeon).", "HSE06 single point with a core hole, in VASP, from a semilocal warm-up, 6 runs (224 to 225 atoms): 675 to 1,077 s each on 16 vCPUs (AMD EPYC, Intel Xeon).", "PBEsol single points without a core hole and with each, in VASP, from a semilocal warm-up, 4 runs (224 to 225 atoms): 211 to 457 s each on 16 vCPUs (AMD EPYC).", "PBEsol single point without a core hole, in VASP, from a semilocal warm-up (224 atoms): 63 s on 16 vCPUs (AMD EPYC)."]}